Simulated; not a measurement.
{"formula": "Sc3NiAl3Sn2", "space_group": "P-62m", "property": "Mössbauer parameters", "of": {"nucleus": "119Sn"}, "method": {"name": "r²SCAN", "program": "dft", "known_error": "In our tests its isomer shifts missed 27 measured ones by 0.12 mm/s on average, and its splittings were typically a quarter off, and too large for tin(II)."}, "notes": ["The parameters are for atoms at rest. Velocities are for the γ ray of 23.87 keV. The splitting has the sign of eQVzz, for the excited level's tabulated quadrupole moment Q of −132 mb (Stone, IAEA, INDC(NDS)-0833, 2021).", "The isomer shift is against CaSnO₃ or SnO₂, from the density at the nucleus by a straight line that is fitted to the measured shifts of 27 sites. How well it ranks similar crystals hasn't been tested.", "Spin–orbit coupling is left out, which can move the gradients at and beside Sn. In our tests it moved some heavy elements' by next to nothing, and Bi's in Bi₂Se₃ by over half."], "values": {"sites": {"Sn": {"isomer_shift_mm_per_s": 1.74, "quadrupole_splitting_mm_per_s": 0.94, "Vzz_1e21_V_per_m2": -11.3, "asymmetry": 0, "Vzz_axis": "along c"}}}, "structure": {"cell": {"a": 6.991, "c": 4.047}, "sites": [["Sc", "3f", 0.3825, 0, 0], ["Ni", "1a", 0, 0, 0], ["Al", "3g", 0.7783, 0, 0.5], ["Sn", "2d", "1/3", "2/3", 0.5]], "relaxed_in": "r²SCAN", "starting_structure": "a calculated one from the Alexandria database"}, "ground_state": {"method": "r²SCAN", "program": "dft", "energy_above_hull_meV_per_atom": 35, "magnetic_order": "none"}, "notes_on_the_results": {"notes": ["By Löwdin's projections, Sn's valence shell holds 1.28 s and 3.23 p electrons, of which the p orbital along the axis of Vzz holds 1.21 electrons, and the two across it 1.01 each on average. These counts move charge from anions to cations, so they compare only between sites with like neighbours, and to about 0.03 electron. In our tests an imbalance of under 0.2 electron followed the gradient poorly. In a few test crystals an s electron was worth about +3.6 mm/s of shift, and a p electron −0.4."]}, "run_times": {"this_property": ["r²SCAN single point with electric field gradients (9 atoms, 2,880 k-points): 21 s on 16 vCPUs (AMD EPYC).", "r²SCAN single point with electric field gradients (9 atoms, 1,296 k-points): 34 s on 4 vCPUs (AMD EPYC).", "r²SCAN single point (9 atoms, 588 k-points): 24 s on 4 vCPUs (AMD EPYC).", "Together these used 9.5 vCPU-minutes."]}}